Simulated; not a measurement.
{"formula": "GaNbVO6", "space_group": "P4_2nm", "property": "altermagnetism and spin splitting", "method": {"name": "r²SCAN+U (U = 1 eV on V)", "program": "dft", "known_error": "Its classing of a given order agreed with a second analysis for all 137 antiferromagnets in our tests, so it is as sure as the calculated order and structure."}, "notes": ["The remaining notes are on the crystal's structure and ground state.", "r²SCAN+U can choose the wrong magnetic order, or give one to a crystal that really has none.", "A U can give moments to a compound with one d electron that really has none, as it does the metal SrVO₃, and VO₂, whose ions really pair."], "caution": "Some of these results are doubtful; see the notes after them.", "values": {"is_altermagnet": false, "largest_spin_moment_within_a_sphere_μB": 0.81, "best_other_order_less_best_altermagnet_meV_per_magnetic_atom": -0.2}, "structure": {"cell": {"a": 4.574, "c": 9.017}, "sites": [["Ga", "2a", 0, 0, 0], ["Nb", "2a", 0, 0, 0.3384], ["V", "2a", 0, 0, 0.6692], ["O", "4c", 0.194, 0.194, 0.8304], ["O", "4c", 0.1981, 0.1981, 0.4992], ["O", "4c", 0.2065, 0.2065, 0.1662]], "relaxed_in": "r²SCAN+U (U = 1 eV on V)", "starting_structure": "a calculated one from the Alexandria database"}, "ground_state": {"method": "r²SCAN+U", "program": "dft", "energy_above_hull_meV_per_atom": 31, "magnetic_order": "antiferromagnetic"}, "notes_on_the_results": {"notes": ["In the calculated order, spins are opposed in all of the V–V pairs at 4.57 Å and in half at 5.55 Å. The real crystal's pattern can be another.", "It isn't an altermagnet, since a translation takes one spin's atoms to the other's, which makes the two spins' bands the same at every k-point. Of the orders that were searched, the best altermagnet lies within 0.5 meV per V of it, which is too close to rank."]}}